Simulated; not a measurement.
{"what": "Decomposition of Al(iPr-amd)(C2H5)2 in the gas", "formula": "AlC12H27N2", "abbreviations": {"iPr-amd": "N,N'-diisopropylacetamidinate, C8H17N2"}, "about": "The first step by which one uncharged molecule falls into two, in the gas, which competes with atomic layer deposition. Routes of several steps, chains of radicals, reactions between molecules and those on surfaces weren't searched, and any of them can be far faster. The molecule is a precursor, a co-reactant or a possible by-product of a cycle that deposits a conductor, and may never have been made. Formulas show which atoms are joined, and no multiple bonds.", "method": {"program": "The DFT code, in Gaussian basis sets, with all electrons and scalar relativity (X2C), but for the values that are marked as in plane waves.", "search": "The learned potential OrbMol-v2 searched each species' shapes, conformers and spins. It also ranked the breaking of every bond outside a ring, and the usual eliminations, in which an atom or group moves through a ring of up to six to another that then leaves. It sought the saddles of up to six with low products. DFT followed the loss of each ligand from a metal, and what the potential found likeliest of the rest. Retro-ene steps, those that break two bonds of a ring, and most within one alkyl group weren't searched.", "structures": "The lowest few forms of each low spin, and the saddles, were relaxed in PBE0-D3(BJ), which also gave the harmonic vibrations. That used x2c-TZVPPall on C and H, and the energies' basis on other atoms.", "energies": "Single points on those structures, each with a search for lower electronic states, in x2c-TZVPPall (quadruple zeta from K on) with added diffuse functions, and with no counterpoise correction. Open shells are unrestricted, and so is a singlet where that lowers it. Each species has the spin that is lowest in ωB97M-V, which is the main method, and a saddle has the molecule's. ωB97M(2) is a double hybrid, which can fail badly for a partly filled d shell.", "CCSD(T)": "On restricted Hartree–Fock orbitals, in x2c-TZVPPall, plus MP2's change on going to x2c-QZVPPall with added diffuse functions. Hf to Hg instead have cc-pwCVTZ-PP and cc-pwCVQZ-PP, with core potentials. The valence is correlated, with any shells just under it. It isn't extrapolated to a complete basis.", "plane_waves": "Four functionals that are used on metals' surfaces are shown for comparison, and enter no rate. They are PAW single points on the same structures and spins, with 10 Å or more between periodic images, and cutoffs centred on 510 or 570 eV. RPBE has no dispersion, and optB88-vdW is close kin to rev-vdW-DF2, so their agreement shows little.", "thermal_terms": "An ideal gas of rigid rotors with unscaled harmonic vibrations, in one conformer. The entropy of modes under about 100 cm⁻¹ is damped by Grimme's formula. All the methods share these terms, and the spin–orbit shift.", "charges_and_bond_orders": "Intrinsic charges come from the DFT code's own form of intrinsic atomic orbitals, and bond orders are Wiberg–Mayer indices in similar orbitals.", "rates": "A channel with a saddle has transition-state theory's rate, with no tunnelling. One without is a rough ceiling, as no path was calculated: the equilibrium constant, times the rate at which its products would rejoin at every collision of hard spheres 5 Å across. That ceiling and kT/h cap every channel. A barrier to rejoining, a change of spin or the need to line up can make the real rate lower by powers of ten. Each is then slowed to 100 Pa of N2 by Lindemann and Hinshelwood's formula, with strong collisions and harmonic states. They're forward rates alone, and an error of 10 kJ/mol changes one 8-fold at 300 °C. The shared entropies' error can be tenfold too, and isn't in the spread."}, "check_against_measurements": "A check on 9 measured activation energies (of β-hydride elimination from alkyls of B, Al and Ga, and of the decay of SiH4, Si2H6 and GeH4) missed its marks, as only 5 gave a saddle in PBE0. With ωB97M-V added for such saddles, 9 of the same cases give one, and ωB97M-V is off by a mean of 10 kJ/mol (6.3%), and most on Si2H6, whose saddle lies under its products. Its changes between like molecules are 83% off, and too few are clear for a verdict. On 36 measured main-group bond enthalpies (nearly all to H, halogens or alkyls, and none of them to Ga or In), ωB97M-V is off by a mean of 10 kJ/mol (3.1%), and passes the marks that were set beforehand. Against 5 measured rates of silanes' and aluminium alkyls' eliminations at high pressure, the rates were off by a mean factor of 18.1 in ωB97M-V, 19.8 in PBE0-D3(BJ) and 86.0 in r²SCAN-D4. As free-energy barriers, in ωB97M-V, 8 differences between them of over 0.2 eV (0.68 on average) were 29% off, and 100% had the right sign. So ωB97M-V missed our pass mark (tenfold, with differences under 50% off and 85% right in sign). No transition metal's rate was checked, nor the slowing at low pressure.", "searched": {"starts_of_the_molecule": 44, "channels_ranked_by_the_learned_potential": 25, "saddles_sought": 6, "saddles_that_it_found": 5}, "channels": [{"reaction": "Al(iPr-amd)(C2H5)2 → AlH(iPr-amd)(C2H5) + C2H4", "how": "H moves from C to Al through a ring of 4 atoms, and the bond between that Al and C breaks", "products_less_the_molecule": {"enthalpy_at_298_K_kJ_per_mol": {"ωB97M-V": 123.7, "PBE0-D3(BJ)": 136.2, "r²SCAN-D4": 127.5, "ωB97M(2)": 122.4, "CCSD(T)": 117.7}, "agreement": "They agree on its sign, and span 19 kJ/mol, or 15% of ωB97M-V's.", "the_same_in_plane_waves": {"rev-vdW-DF2": 114.5, "r²SCAN+rVV10": 128.5, "optB88-vdW": 114.2, "RPBE": 89.9}, "PBE0-D3(BJ)_entropy_at_298_K_and_1_bar_J_per_mol_K": 155}, "saddle": {"notes": "It's the lowest of 40 tries with the learned potential, refined in PBE0-D3(BJ). Only the potential's own saddle, which lies close by, was followed downhill to both sides.", "over_the_molecule": {"enthalpy_at_298_K_kJ_per_mol": {"ωB97M-V": 212.4, "PBE0-D3(BJ)": 206.5, "r²SCAN-D4": 196.2, "ωB97M(2)": 217.1, "CCSD(T)": 214.9}, "agreement": "They agree on its sign, and span 21 kJ/mol, or 10% of ωB97M-V's.", "the_same_in_plane_waves": {"rev-vdW-DF2": 189.8, "r²SCAN+rVV10": 195.9, "optB88-vdW": 191.2, "RPBE": 198.3}, "PBE0-D3(BJ)_entropy_at_298_K_and_1_bar_J_per_mol_K": -19}, "in_PBE0-D3(BJ)": {"imaginary_wavenumber_cm⁻¹": 648, "breaking": [{"bond": "C–H", "length_Å": 1.622, "PBE0_order": 0.32}, {"bond": "Al–C", "length_Å": 2.25, "PBE0_order": 0.34}], "forming": [{"bond": "Al–H", "length_Å": 1.681, "PBE0_order": 0.47}], "atoms_Å": "Al 0.000 0.000 0.000; C 1.429 -0.807 1.101; H 1.187 -0.656 2.159; H 1.472 -1.890 0.952; C 2.795 -0.190 0.800; H 2.789 0.893 0.953; H 3.090 -0.360 -0.240; H 3.593 -0.596 1.431; C 0.168 -1.452 -1.711; H 0.322 -0.862 -2.601; H 0.943 -2.155 -1.443; C -1.125 -1.620 -1.218; H -1.498 -0.755 0.103; H -1.382 -2.500 -0.642; H -1.966 -1.185 -1.746; C -0.308 3.877 -0.072; H 0.688 4.279 -0.266; H -0.668 4.292 0.865; H -0.961 4.213 -0.879; C -0.261 2.384 -0.019; N -0.510 1.655 1.040; C -0.807 2.152 2.359; H -1.439 3.048 2.288; C 0.468 2.524 3.108; H 1.120 1.652 3.191; H 1.020 3.306 2.581; H 0.242 2.884 4.114; C -1.593 1.094 3.115; H -1.850 1.443 4.116; H -2.511 0.842 2.584; H -1.000 0.182 3.211; N 0.055 1.614 -1.066; C 0.418 2.143 -2.361; H 0.436 3.236 -2.298; C 1.819 1.697 -2.758; H 2.100 2.120 -3.725; H 2.548 2.020 -2.013; H 1.878 0.611 -2.830; C -0.617 1.776 -3.417; H -0.357 2.213 -4.384; H -1.605 2.141 -3.129; H -0.685 0.695 -3.544"}}, "forward_rate_at_300_°C": {"log10_per_s_in_100_Pa_of_N2": {"ωB97M-V": -7.0, "PBE0-D3(BJ)": -6.5, "r²SCAN-D4": -5.5, "ωB97M(2)": -7.4, "CCSD(T)": -7.2}, "in_ωB97M-V": {"at_high_pressure": {"log10_per_s": -7.0, "Arrhenius_energy_kJ_per_mol": 221, "log10_of_the_prefactor_per_s": 13.1}, "log10_of_the_share_of_10_Pa_of_this_reactant_that_this_step_alone_would_split_at_equilibrium": 0.0}}}, {"reaction": "Al(iPr-amd)(C2H5)2 → Al(CH3CH(CH3)NC(CH3)NCHCH3)(C2H5)2 + CH3", "how": "a covalent bond breaks", "products_less_the_molecule": {"enthalpy_at_298_K_kJ_per_mol": {"ωB97M-V": 324.8, "PBE0-D3(BJ)": 307.1, "r²SCAN-D4": 280.7, "ωB97M(2)": 332.0}, "agreement": "They agree on its sign, and span 51 kJ/mol, or 16% of ωB97M-V's.", "the_same_in_plane_waves": {"rev-vdW-DF2": 300.3, "r²SCAN+rVV10": 283.1, "optB88-vdW": 295.1, "RPBE": 258.3}, "PBE0-D3(BJ)_entropy_at_298_K_and_1_bar_J_per_mol_K": 183}, "ceiling_on_the_forward_rate_at_300_°C": {"log10_per_s_in_100_Pa_of_N2": {"ωB97M-V": -9.9, "PBE0-D3(BJ)": -8.3, "r²SCAN-D4": -5.9, "ωB97M(2)": -10.6}, "in_ωB97M-V": {"at_high_pressure": {"log10_per_s": -9.9, "Arrhenius_energy_kJ_per_mol": 325, "log10_of_the_prefactor_per_s": 19.7}, "log10_of_the_share_of_10_Pa_of_this_reactant_that_this_step_alone_would_split_at_equilibrium": -8.0}}}, {"reaction": "Al(iPr-amd)(C2H5)2 → Al(iPr-amd)(C2H5) + C2H5", "how": "a ligand leaves the metal", "products_less_the_molecule": {"enthalpy_at_298_K_kJ_per_mol": {"ωB97M-V": 349.8, "PBE0-D3(BJ)": 319.6, "r²SCAN-D4": 303.3, "ωB97M(2)": 341.3}, "agreement": "They agree on its sign, and span 46 kJ/mol, or 13% of ωB97M-V's.", "the_same_in_plane_waves": {"rev-vdW-DF2": 311.9, "r²SCAN+rVV10": 302.7, "optB88-vdW": 314.4, "RPBE": 274.8}, "PBE0-D3(BJ)_entropy_at_298_K_and_1_bar_J_per_mol_K": 192}, "ceiling_on_the_forward_rate_at_300_°C": {"log10_per_s_in_100_Pa_of_N2": {"ωB97M-V": -11.8, "PBE0-D3(BJ)": -9.1, "r²SCAN-D4": -7.6, "ωB97M(2)": -11.1}, "in_ωB97M-V": {"at_high_pressure": {"log10_per_s": -11.8, "Arrhenius_energy_kJ_per_mol": 350, "log10_of_the_prefactor_per_s": 20.0}, "log10_of_the_share_of_10_Pa_of_this_reactant_that_this_step_alone_would_split_at_equilibrium": -8.8}}}, {"reaction": "Al(iPr-amd)(C2H5)2 → Al(CH3CH(CH3)NC(CH2)NCH(CH3)CH3)(C2H5) + C2H6", "how": "H moves from C to C through a ring of 6 atoms, and the bond between that C and Al breaks", "products_less_the_molecule": {"enthalpy_at_298_K_kJ_per_mol": {"ωB97M-V": 138.4, "PBE0-D3(BJ)": 141.1, "r²SCAN-D4": 137.7, "ωB97M(2)": 136.4, "CCSD(T)": 134.9}, "agreement": "They agree on its sign, and span 6 kJ/mol, or 4% of ωB97M-V's.", "the_same_in_plane_waves": {"rev-vdW-DF2": 127.2, "r²SCAN+rVV10": 138.3, "optB88-vdW": 133.6, "RPBE": 97.4}, "PBE0-D3(BJ)_entropy_at_298_K_and_1_bar_J_per_mol_K": 145}, "saddle": {"notes": "It's the lowest of 40 tries with the learned potential, refined in PBE0-D3(BJ). Only the potential's own saddle, which lies close by, was followed downhill to both sides.", "over_the_molecule": {"enthalpy_at_298_K_kJ_per_mol": {"ωB97M-V": 253.6, "PBE0-D3(BJ)": 240.6, "r²SCAN-D4": 234.6, "ωB97M(2)": 255.7, "CCSD(T)": 254.6}, "agreement": "They agree on its sign, and span 21 kJ/mol, or 8% of ωB97M-V's.", "the_same_in_plane_waves": {"rev-vdW-DF2": 226.2, "r²SCAN+rVV10": 232.9, "optB88-vdW": 236.4, "RPBE": 243.6}, "PBE0-D3(BJ)_entropy_at_298_K_and_1_bar_J_per_mol_K": -32}, "in_PBE0-D3(BJ)": {"imaginary_wavenumber_cm⁻¹": 1339, "breaking": [{"bond": "C–H", "length_Å": 1.517, "PBE0_order": 0.38}, {"bond": "Al–C", "length_Å": 2.238, "PBE0_order": 0.41}], "forming": [{"bond": "C–H", "length_Å": 1.415, "PBE0_order": 0.44}], "atoms_Å": "Al 0.000 0.000 0.000; C 2.094 0.546 0.570; H 2.070 -0.520 0.264; H 2.890 0.922 -0.079; C 2.522 0.582 2.034; H 1.790 0.090 2.679; H 2.604 1.614 2.385; H 3.485 0.097 2.206; C -0.230 -1.937 -0.068; H 0.014 -2.342 0.921; H -1.298 -2.135 -0.205; C 0.578 -2.670 -1.140; H 0.308 -2.337 -2.145; H 0.422 -3.751 -1.107; H 1.654 -2.502 -1.029; C 0.652 3.085 0.299; H 1.416 1.780 0.432; H 0.590 3.589 1.255; H 1.095 3.673 -0.494; C -0.325 2.131 -0.025; N -0.916 1.342 0.924; C -0.988 1.746 2.310; H -0.009 2.109 2.660; C -1.355 0.532 3.144; H -2.319 0.132 2.824; H -0.609 -0.261 3.039; H -1.421 0.791 4.202; C -2.006 2.861 2.498; H -2.050 3.176 3.542; H -1.755 3.730 1.888; H -2.996 2.513 2.196; N -0.291 1.417 -1.192; C 0.443 1.898 -2.342; H 1.430 2.279 -2.039; C 0.673 0.734 -3.289; H 1.204 1.059 -4.184; H 1.268 -0.050 -2.812; H -0.282 0.299 -3.592; C -0.313 3.024 -3.032; H 0.249 3.403 -3.888; H -0.494 3.852 -2.346; H -1.281 2.661 -3.382"}}, "forward_rate_at_300_°C": {"log10_per_s_in_100_Pa_of_N2": {"ωB97M-V": -11.5, "PBE0-D3(BJ)": -10.3, "r²SCAN-D4": -9.8, "ωB97M(2)": -11.7, "CCSD(T)": -11.6}, "in_ωB97M-V": {"at_high_pressure": {"log10_per_s": -11.5, "Arrhenius_energy_kJ_per_mol": 262, "log10_of_the_prefactor_per_s": 12.4}, "log10_of_the_share_of_10_Pa_of_this_reactant_that_this_step_alone_would_split_at_equilibrium": -0.5}}}, {"reaction": "Al(iPr-amd)(C2H5)2 → Al(C2H5)2 + iPr-amd", "how": "a ligand leaves the metal", "products_less_the_molecule": {"enthalpy_at_298_K_kJ_per_mol": {"ωB97M-V": 523.2, "PBE0-D3(BJ)": 496.0, "r²SCAN-D4": 487.2, "ωB97M(2)": 519.2, "CCSD(T)": 515.8}, "agreement": "They agree on its sign, and span 36 kJ/mol, or 7% of ωB97M-V's.", "the_same_in_plane_waves": {"rev-vdW-DF2": 479.5, "r²SCAN+rVV10": 489.3, "optB88-vdW": 485.3, "RPBE": 412.0}, "PBE0-D3(BJ)_entropy_at_298_K_and_1_bar_J_per_mol_K": 218}, "ceiling_on_the_forward_rate_at_300_°C": {"log10_per_s_in_100_Pa_of_N2": {"ωB97M-V": -26.3, "PBE0-D3(BJ)": -23.9, "r²SCAN-D4": -23.1, "ωB97M(2)": -26.0, "CCSD(T)": -25.7}, "in_ωB97M-V": {"at_high_pressure": {"log10_per_s": -26.3, "Arrhenius_energy_kJ_per_mol": 525, "log10_of_the_prefactor_per_s": 21.5}, "log10_of_the_share_of_10_Pa_of_this_reactant_that_this_step_alone_would_split_at_equilibrium": -16.0}}}, {"reaction": "Al(iPr-amd)(C2H5)2 → Al(iPr-amd) + CH3CH2CH2CH3", "how": "an elimination", "products_less_the_molecule": {"enthalpy_at_298_K_kJ_per_mol": {"ωB97M-V": 157.4, "PBE0-D3(BJ)": 161.2, "r²SCAN-D4": 171.9, "ωB97M(2)": 151.8, "CCSD(T)": 152.9}, "agreement": "They agree on its sign, and span 20 kJ/mol, or 13% of ωB97M-V's.", "the_same_in_plane_waves": {"rev-vdW-DF2": 142.0, "r²SCAN+rVV10": 171.6, "optB88-vdW": 152.8, "RPBE": 113.4}, "PBE0-D3(BJ)_entropy_at_298_K_and_1_bar_J_per_mol_K": 169}, "saddle": "In 24 tries the learned potential found no saddle that joins these, which doesn't show that there is none. It has no rate."}], "these_channels_together": {"conditions": "10 Pa of the vapour in 100 Pa of N2. In ωB97M-V at 300 °C the fastest is Al(iPr-amd)(C2H5)2 → AlH(iPr-amd)(C2H5) + C2H4, which has the rate of its saddle. It's for single molecules, with no oligomer counted.", "fastest_of_them_at_300_°C": "the same in every method", "log10_of_the_forward_rate_per_s": {"100 °C": {"ωB97M-V": -17.8, "PBE0-D3(BJ)": -16.9, "r²SCAN-D4": -15.5, "ωB97M(2)": -18.4}, "200 °C": {"ωB97M-V": -11.3, "PBE0-D3(BJ)": -10.6, "r²SCAN-D4": -9.5, "ωB97M(2)": -11.8}, "300 °C": {"ωB97M-V": -7.0, "PBE0-D3(BJ)": -6.5, "r²SCAN-D4": -5.4, "ωB97M(2)": -7.4}, "400 °C": {"ωB97M-V": -4.0, "PBE0-D3(BJ)": -3.4, "r²SCAN-D4": -2.0, "ωB97M(2)": -4.4}}, "spread_across_methods_in_powers_of_ten": {"100 °C": 2.9, "200 °C": 2.3, "300 °C": 2.1, "400 °C": 2.4}, "°C_at_which_the_forward_rate_reaches_0.01_per_s": {"ωB97M-V": 485, "PBE0-D3(BJ)": 450, "r²SCAN-D4": 400, "ωB97M(2)": 495}, "°C_at_which_Al(iPr-amd)(C2H5)2 → AlH(iPr-amd)(C2H5) + C2H4_alone_would_split_1%_of_10_Pa_of_its_reactant_at_equilibrium": {"ωB97M-V": 125, "PBE0-D3(BJ)": 165, "r²SCAN-D4": 140, "ωB97M(2)": 120, "CCSD(T)": 105}}, "species": [{"species": "Al(iPr-amd)(C2H5)2", "spin_in_ωB97M-V": "singlet", "in_PBE0-D3(BJ)": {"ligands": [{"ligand": "C2H5", "count": 2, "distances_Å": {"Al–C": [1.972]}, "summed_bond_order": 0.79, "intrinsic_charge_e": -0.4}, {"ligand": "iPr-amd", "count": 1, "distances_Å": {"Al–N": [1.941, 1.942]}, "summed_bond_order": 1.02, "intrinsic_charge_e": -0.28}], "centre's_charge_e": {"intrinsic": 1.09, "Bader": 2.37}, "dipole_moment_D": 3.61, "highest_filled_level_eV": -6.18, "orbital_gap_eV": 5.81, "zero_point_energy_kJ_per_mol": 982.6, "entropy_at_298_K_J_per_mol_K": 626, "atoms_Å": "Al 0.000 0.000 0.000; C 1.821 -0.428 0.625; H 1.747 -1.064 1.516; H 2.307 -1.063 -0.127; C 2.706 0.781 0.927; H 2.265 1.417 1.700; H 2.836 1.412 0.044; H 3.706 0.502 1.273; C -1.233 -1.437 -0.550; H -0.759 -2.021 -1.350; H -1.334 -2.145 0.283; C -2.617 -0.973 -1.001; H -3.132 -0.422 -0.210; H -3.271 -1.801 -1.293; H -2.553 -0.297 -1.858; C -1.104 3.685 -0.120; H -0.698 4.202 -0.986; H -0.785 4.203 0.784; H -2.194 3.743 -0.166; C -0.678 2.255 -0.085; N -0.852 1.457 0.959; C -1.416 1.863 2.221; H -2.114 2.694 2.058; C -0.332 2.329 3.186; H 0.366 1.513 3.385; H 0.239 3.161 2.769; H -0.765 2.652 4.136; C -2.202 0.703 2.809; H -2.645 0.977 3.768; H -2.998 0.389 2.134; H -1.542 -0.153 2.974; N -0.088 1.610 -1.082; C 0.214 2.160 -2.380; H 0.593 3.184 -2.268; C 1.316 1.327 -3.011; H 1.589 1.719 -3.992; H 2.206 1.316 -2.380; H 0.979 0.295 -3.142; C -1.018 2.200 -3.276; H -0.777 2.627 -4.252; H -1.815 2.797 -2.830; H -1.403 1.189 -3.428"}}, {"species": "Al(iPr-amd)(C2H5)", "spin_in_ωB97M-V": "doublet", "in_PBE0-D3(BJ)": {"ligands": [{"ligand": "C2H5", "count": 1, "distances_Å": {"Al–C": [1.982]}, "summed_bond_order": 0.82, "intrinsic_charge_e": -0.38}, {"ligand": "iPr-amd", "count": 1, "distances_Å": {"Al–N": [1.94, 1.941]}, "summed_bond_order": 1.08, "intrinsic_charge_e": -0.29}], "centre's_charge_e": {"intrinsic": 0.66, "Bader": 1.63}, "atoms_Å": "Al 0.000 0.000 0.000; C 1.838 0.743 0.033; H 2.314 0.455 0.978; H 2.429 0.251 -0.747; C 1.883 2.259 -0.143; H 1.319 2.772 0.641; H 1.442 2.565 -1.095; H 2.904 2.656 -0.117; C -3.096 2.242 -0.466; H -3.960 1.591 -0.619; H -3.006 2.882 -1.343; H -3.290 2.862 0.407; C -1.865 1.420 -0.284; N -1.179 0.865 -1.276; C -1.535 0.909 -2.671; H -1.987 1.883 -2.901; C -0.270 0.773 -3.502; H -0.497 0.806 -4.568; H 0.217 -0.183 -3.289; H 0.436 1.571 -3.270; C -2.541 -0.179 -3.026; H -2.805 -0.138 -4.085; H -3.458 -0.078 -2.443; H -2.116 -1.162 -2.813; N -1.313 1.122 0.885; C -1.808 1.515 2.180; H -2.158 2.555 2.136; C -0.661 1.455 3.174; H -0.276 0.434 3.240; H -0.990 1.758 4.169; H 0.157 2.107 2.864; C -2.969 0.637 2.631; H -3.330 0.941 3.616; H -2.646 -0.405 2.686; H -3.804 0.692 1.930"}}, {"species": "C2H5", "spin_in_ωB97M-V": "doublet", "in_PBE0-D3(BJ)": {"bond_lengths_Å": {"C–H": [1.08, 1.09, 1.1], "C–C": [1.48]}, "atoms_Å": "C 0.000 0.000 0.000; H -0.534 0.409 0.847; H -0.582 -0.301 -0.861; C 1.445 -0.302 0.085; H 1.968 0.394 0.744; H 1.925 -0.270 -0.895; H 1.629 -1.309 0.488"}}, {"species": "Al(C2H5)2", "spin_in_ωB97M-V": "doublet", "in_PBE0-D3(BJ)": {"ligands": [{"ligand": "C2H5", "count": 2, "distances_Å": {"Al–C": [1.984]}, "summed_bond_order": 0.85, "intrinsic_charge_e": -0.35}], "centre's_charge_e": {"intrinsic": 0.71, "Bader": 1.47}, "atoms_Å": "Al 0.000 0.000 0.000; C -1.220 0.244 1.545; H -0.840 -0.403 2.347; H -2.203 -0.171 1.297; C -1.346 1.685 2.040; H -0.376 2.104 2.318; H -1.764 2.341 1.272; H -1.996 1.764 2.917; C 1.224 1.495 -0.439; H 1.787 1.693 0.484; H 0.583 2.378 -0.569; C 2.173 1.340 -1.622; H 2.839 0.484 -1.492; H 2.802 2.222 -1.766; H 1.628 1.175 -2.554"}}, {"species": "iPr-amd", "spin_in_ωB97M-V": "doublet", "in_PBE0-D3(BJ)": {"bond_lengths_Å": {"C–H": [1.09, 1.1], "C–C": [1.51, 1.52, 1.53], "C–N": [1.32, 1.33, 1.44]}, "atoms_Å": "C 0.000 0.000 0.000; H 1.055 0.086 0.268; H -0.540 -0.434 0.837; H -0.375 1.010 -0.178; C -0.184 -0.879 -1.209; N 0.316 -0.614 -2.399; C 1.020 0.620 -2.627; H 1.411 1.052 -1.697; C 0.039 1.618 -3.239; H 0.549 2.557 -3.464; H -0.374 1.214 -4.165; H -0.789 1.828 -2.560; C 2.184 0.353 -3.568; H 2.729 1.276 -3.774; H 1.819 -0.057 -4.511; H 2.878 -0.367 -3.132; N -0.921 -1.972 -1.010; C -1.148 -2.871 -2.114; H -0.371 -2.765 -2.876; C -1.168 -4.294 -1.579; H -1.952 -4.409 -0.828; H -1.352 -5.001 -2.390; H -0.214 -4.548 -1.114; C -2.487 -2.502 -2.749; H -3.285 -2.529 -2.004; H -2.443 -1.500 -3.177; H -2.729 -3.211 -3.543"}}, {"species": "Al(CH3CH(CH3)NC(CH3)NCHCH3)(C2H5)2", "spin_in_ωB97M-V": "doublet", "in_PBE0-D3(BJ)": {"ligands": [{"ligand": "C2H5", "count": 2, "distances_Å": {"Al–C": [1.968]}, "summed_bond_order": 0.79, "intrinsic_charge_e": -0.4}, {"ligand": "CH3CH(CH3)NC(CH3)NCHCH3", "count": 1, "distances_Å": {"Al–N": [1.933, 1.968]}, "summed_bond_order": 0.99, "intrinsic_charge_e": -0.3}], "centre's_charge_e": {"intrinsic": 1.09, "Bader": 2.37}, "atoms_Å": "Al 0.000 0.000 0.000; C 1.793 -0.512 0.629; H 1.694 -1.233 1.451; H 2.301 -1.068 -0.169; C 2.661 0.666 1.074; H 2.199 1.212 1.901; H 2.799 1.388 0.265; H 3.658 0.360 1.406; C -1.365 -1.322 -0.514; H -1.034 -1.840 -1.424; H -1.409 -2.107 0.251; C -2.759 -0.733 -0.733; H -3.141 -0.264 0.177; H -3.495 -1.482 -1.042; H -2.750 0.044 -1.503; C -1.435 0.816 3.244; H -1.669 1.266 4.209; H -2.243 0.112 3.005; H -0.523 0.222 3.363; C -1.270 1.854 2.200; H -1.627 2.865 2.358; N -0.755 1.511 1.009; C -0.572 2.310 -0.051; C -0.934 3.750 -0.045; H -0.672 4.240 -0.979; H -0.424 4.260 0.777; H -2.009 3.866 0.122; N -0.022 1.621 -1.052; C 0.275 2.153 -2.356; H 0.675 3.171 -2.254; C 1.351 1.293 -2.996; H 1.618 1.673 -3.983; H 2.249 1.268 -2.377; H 0.992 0.267 -3.116; C -0.972 2.211 -3.232; H -0.739 2.629 -4.214; H -1.749 2.825 -2.773; H -1.377 1.207 -3.372"}}, {"species": "CH3", "spin_in_ωB97M-V": "doublet", "in_PBE0-D3(BJ)": {"bond_lengths_Å": {"C–H": [1.08]}, "atoms_Å": "C 0.000 0.000 0.000; H 0.208 0.568 0.894; H -0.318 -1.029 0.076; H 0.110 0.460 -0.970"}}, {"species": "AlH(iPr-amd)(C2H5)", "spin_in_ωB97M-V": "singlet", "in_PBE0-D3(BJ)": {"ligands": [{"ligand": "C2H5", "count": 1, "distances_Å": {"Al–C": [1.969]}, "summed_bond_order": 0.8, "intrinsic_charge_e": -0.4}, {"ligand": "iPr-amd", "count": 1, "distances_Å": {"Al–N": [1.936, 1.936]}, "summed_bond_order": 1.03, "intrinsic_charge_e": -0.28}, {"ligand": "H", "count": 1, "distances_Å": {"Al–H": [1.597]}, "summed_bond_order": 0.89, "intrinsic_charge_e": -0.26}], "centre's_charge_e": {"intrinsic": 0.94, "Bader": 2.36}, "atoms_Å": "Al 0.000 0.000 0.000; C 1.403 1.341 -0.331; H 1.136 1.910 -1.231; H 2.330 0.819 -0.600; C 1.666 2.300 0.829; H 1.963 1.763 1.734; H 2.456 3.025 0.612; H 0.769 2.870 1.089; C -1.643 -0.229 3.467; H -0.889 -0.140 4.249; H -2.394 0.543 3.611; H -2.124 -1.203 3.583; C -1.012 -0.135 2.117; N 0.061 -0.821 1.752; C 0.813 -1.700 2.614; H 0.150 -2.099 3.391; C 1.335 -2.870 1.797; H 1.998 -2.511 1.005; H 1.900 -3.561 2.423; H 0.514 -3.413 1.327; C 1.957 -0.957 3.295; H 1.587 -0.114 3.882; H 2.514 -1.621 3.959; H 2.646 -0.563 2.544; N -1.445 0.629 1.124; C -2.633 1.445 1.140; H -2.718 1.953 2.110; C -2.499 2.513 0.069; H -1.609 3.122 0.235; H -3.371 3.167 0.059; H -2.414 2.049 -0.918; C -3.888 0.608 0.922; H -4.782 1.236 0.926; H -3.830 0.094 -0.039; H -4.000 -0.148 1.701; H -0.454 -0.985 -1.173"}}, {"species": "C2H4", "spin_in_ωB97M-V": "singlet", "in_PBE0-D3(BJ)": {"bond_lengths_Å": {"C–H": [1.08], "C–C": [1.32]}, "atoms_Å": "C 0.000 0.000 0.000; H 0.339 -0.491 0.905; H 0.673 0.726 -0.442; C -1.177 -0.274 -0.539; H -1.516 0.216 -1.444; H -1.849 -1.000 -0.097"}}, {"species": "Al(CH3CH(CH3)NC(CH2)NCH(CH3)CH3)(C2H5)", "spin_in_ωB97M-V": "singlet", "in_PBE0-D3(BJ)": {"ligands": [{"ligand": "C2H5", "count": 1, "distances_Å": {"Al–C": [1.944]}, "summed_bond_order": 0.85, "intrinsic_charge_e": -0.33}, {"ligand": "CH3CH(CH3)NC(CH2)NCH(CH3)CH3", "count": 1, "distances_Å": {"Al–N": [1.792, 1.793]}, "summed_bond_order": 1.56, "intrinsic_charge_e": -0.83}], "centre's_charge_e": {"intrinsic": 1.16, "Bader": 2.34}, "atoms_Å": "Al 0.000 0.000 0.000; C -1.840 0.352 -0.518; H -2.455 -0.467 -0.128; H -2.178 1.243 0.025; C -2.073 0.527 -2.020; H -1.784 -0.365 -2.580; H -1.492 1.358 -2.425; H -3.123 0.724 -2.245; C 3.410 -0.674 0.969; H 3.661 -0.898 1.995; H 4.208 -0.659 0.243; C 2.142 -0.423 0.609; N 0.998 -0.431 1.425; C 1.054 -0.647 2.843; H 1.744 -1.479 3.040; C -0.323 -1.054 3.337; H -0.662 -1.965 2.841; H -0.319 -1.228 4.414; H -1.048 -0.259 3.132; C 1.560 0.581 3.591; H 2.519 0.910 3.189; H 1.684 0.371 4.656; H 0.847 1.403 3.485; N 1.660 -0.093 -0.672; C 2.507 -0.058 -1.831; H 3.444 0.445 -1.558; C 1.836 0.761 -2.918; H 1.636 1.778 -2.573; H 0.885 0.303 -3.207; H 2.462 0.816 -3.810; C 2.845 -1.457 -2.336; H 3.562 -1.416 -3.159; H 3.271 -2.063 -1.536; H 1.940 -1.953 -2.695"}}, {"species": "C2H6", "spin_in_ωB97M-V": "singlet", "in_PBE0-D3(BJ)": {"bond_lengths_Å": {"C–H": [1.09], "C–C": [1.52]}, "atoms_Å": "C 0.000 0.000 0.000; H -0.835 0.075 -0.699; H 0.750 -0.650 -0.455; H 0.440 0.995 0.092; C -0.451 -0.534 1.348; H -0.893 -1.528 1.256; H -1.201 0.117 1.803; H 0.384 -0.609 2.047"}}, {"species": "Al(iPr-amd)", "spin_in_ωB97M-V": "singlet", "in_PBE0-D3(BJ)": {"ligands": [{"ligand": "iPr-amd", "count": 1, "distances_Å": {"Al–N": [2.009, 2.015]}, "summed_bond_order": 1.05, "intrinsic_charge_e": -0.31}], "centre's_charge_e": {"intrinsic": 0.31, "Bader": 0.88}, "atoms_Å": "Al 0.000 0.000 0.000; C 2.053 2.889 -1.656; H 1.811 3.890 -1.293; H 1.960 2.881 -2.738; H 3.091 2.689 -1.388; C 1.145 1.889 -1.012; N 0.291 1.104 -1.653; C 0.034 1.134 -3.072; H 0.972 1.292 -3.622; C -0.525 -0.213 -3.498; H -1.459 -0.420 -2.970; H 0.174 -1.018 -3.269; H -0.729 -0.224 -4.570; C -0.927 2.260 -3.433; H -0.525 3.232 -3.140; H -1.120 2.281 -4.508; H -1.877 2.120 -2.914; N 1.115 1.654 0.291; C 2.021 2.239 1.248; H 2.336 3.229 0.893; C 1.293 2.424 2.569; H 1.950 2.865 3.321; H 0.422 3.070 2.445; H 0.945 1.458 2.945; C 3.268 1.380 1.431; H 2.987 0.390 1.798; H 3.954 1.830 2.151; H 3.800 1.247 0.487"}}, {"species": "CH3CH2CH2CH3", "spin_in_ωB97M-V": "singlet", "in_PBE0-D3(BJ)": {"bond_lengths_Å": {"C–H": [1.09, 1.1], "C–C": [1.52]}, "atoms_Å": "C 0.000 0.000 0.000; H -0.063 -0.921 0.585; H -0.986 0.469 0.013; H 0.693 0.669 0.517; C 0.469 -0.283 -1.416; H -0.256 -0.929 -1.923; H 0.494 0.649 -1.991; C 1.840 -0.938 -1.469; H 2.565 -0.292 -0.962; H 1.814 -1.870 -0.895; C 2.308 -1.221 -2.885; H 1.616 -1.890 -3.402; H 3.294 -1.690 -2.898; H 2.372 -0.300 -3.470"}}], "relaxed_again_in_plane_waves": {"method": "From the same search, relaxed in rev-vdW-DF2 with the spin held, and with vibrations by finite differences. Its entropy is harmonic, at 1 bar, with softer modes raised to 50 cm⁻¹.", "species": [{"species": "Al(iPr-amd)(C2H5)2", "in_rev-vdW-DF2": {"spin": "singlet", "entropy_at_298_K_J_per_mol_K": 659, "wavenumbers_cm⁻¹_(imaginary_as_negative)": "26 36 46 57 65 66 77 85 87 96 120 139 153 165 198 228 230 237 244 265 267 276 288 313 365 380 387 434 446 464 552 556 565 602 604 616 625 818 824 865 888 899 900 902 921 921 925 930 936 981 991 1008 1012 1058 1106 1112 1142 1152 1160 1178 1180 1212 1218 1245 1300 1302 1315 1325 1345 1346 1350 1358 1359 1366 1368 1396 1399 1413 1427 1431 1432 1434 1438 1444 1445 1446 1448 1452 1455 1456 1458 1475 1506 2869 2889 2893 2895 2914 2915 2922 2925 2936 2937 2940 2941 2959 2963 2963 2980 2980 3004 3005 3009 3010 3010 3013 3018 3023 3024 3054"}}]}, "run_times": ["search over shapes, conformers and spins, with the learned potential OrbMol-v2, 7 runs (27 to 42 atoms): 154 to 421 s each on 16 vCPUs (AMD EPYC, Intel Xeon).", "rev-vdW-DF2 relaxations and vibrations in plane waves, in the DFT code (42 atoms): 4,351 s on 16 vCPUs (AMD EPYC).", "single points in four functionals in plane waves, in the DFT code, 9 runs (28 to 42 atoms): 117 to 308 s each on 16 vCPUs (AMD EPYC).", "PBE0-D3(BJ) relaxations and vibrations, in the DFT code, 6 runs (28 to 42 atoms): 177 to 661 s each on 16 vCPUs (AMD EPYC).", "single points in four functionals, with PBE0's charges and bond orders, in the DFT code, 8 runs (28 to 42 atoms): 159 to 367 s each on 16 vCPUs (AMD EPYC).", "survey of the ways to fall apart, with the learned potential OrbMol-v2 (42 atoms): 128 s on 16 vCPUs (Intel Xeon).", "CCSD(T) in a triple-zeta basis, and MP2 in a quadruple-zeta one, in the DFT code, 7 runs (27 to 42 atoms): 32 to 103 s each on one H200.", "CCSD(T), with no result as it ran out of memory: 31 s on one H100.", "CCSD(T), not tried on CPUs once it had given no value on a GPU: 2 s on 4 vCPUs (AMD EPYC).", "search over shapes, conformers and spins, with the learned potential OrbMol-v2, 6 runs (4 to 15 atoms): 13 to 89 s each on 4 vCPUs (AMD EPYC, Intel Xeon).", "PBE0-D3(BJ) relaxations and vibrations, in the DFT code, 6 runs (4 to 15 atoms): 8 to 181 s each on 4 vCPUs (AMD EPYC).", "single points in four functionals, with PBE0's charges and bond orders, in the DFT code, 6 runs (4 to 15 atoms): 8 to 95 s each on 4 vCPUs (AMD EPYC).", "CCSD(T) in a triple-zeta basis, and MP2 in a quadruple-zeta one, in the DFT code, 4 runs (4 to 8 atoms): 4 to 9 s each on 4 vCPUs (AMD EPYC).", "single points in four functionals in plane waves, in the DFT code, 7 runs (4 to 27 atoms): 52 to 232 s each on 8 vCPUs (AMD EPYC).", "CCSD(T) in a triple-zeta basis, and MP2 in a quadruple-zeta one, in the DFT code, 2 runs (14 to 15 atoms): 16 to 203 s each on 16 vCPUs (AMD EPYC).", "PBE0-D3(BJ) relaxations and vibrations, in the DFT code (27 atoms): 187 s on 8 vCPUs (AMD EPYC).", "single points in four functionals, with PBE0's charges and bond orders, in the DFT code (27 atoms): 127 s on 8 vCPUs (AMD EPYC).", "search for a saddle point, with the learned potential OrbMol-v2, 6 runs (42 atoms): 744 to 2,060 s each on 16 vCPUs (AMD EPYC, Intel Xeon).", "PBE0-D3(BJ) saddle search and vibrations, in the DFT code, 2 runs (42 atoms): 315 to 352 s each on 16 vCPUs (AMD EPYC)."]}